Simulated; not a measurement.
{"formula": "BeCN2", "space_group": "I-42d", "property": "point defect", "of": {"defect": "interstitial Li"}, "method": {"name": "HSE06 supercell at one k-point, with the atoms held where r²SCAN left them after a search in PBEsol, and corrected for its size", "program": "VASP 6.6.1, with our DFT code for the band gap and the permittivities, and pydefect 0.10.1 for the correction", "known_error": "This sort of defect wasn't checked systematically, but donors' levels deeper than 0.1 eV were 0.3 eV from measured ones on average, and anion vacancies' 0.5 eV."}, "notes": ["Charges from +1 to −3 were calculated, in a supercell of 128 atoms whose images lie 10.9 Å apart. There, at one mean-value k-point, away from Γ, VASP relaxed twelve defect structures with PBEsol, and then, with r²SCAN, the best at each charge that the defect held. A relaxation stops, often at its first step in the second functional, once it is predicted to gain under 4 meV more in the first or 8 meV in the second, and that gain is counted. One that runs out of steps may have up to 50 meV left. The size correction (after Kumagai and Oba) uses a static permittivity of 5.3 to 9.0 by axis.", "Only its likeliest places were calculated, so a lower one may have been missed. Only the nearest neighbours are listed, so longer bonds may be left out.", "The remaining notes are on the crystal's structure and ground state.", "The gap in r²SCAN is typically 20 to 30% too narrow, by our tests."], "caution": "Some of these results are doubtful; see the notes after them.", "structure": {"cell": {"a": 7.723, "c": 5.052}, "sites": [["Be", "8d", 0.0525, 0.25, 0.125], ["C", "8d", 0.5625, 0.25, 0.125], ["N", "16e", 0.0708, 0.6977, 0.3977]], "relaxed_in": "r²SCAN", "starting_structure": "a guess, made by putting other elements into another crystal's structure, and relaxing or resizing it with learned potentials"}, "values": {"host_band_gap_eV": 5.8, "stable_charges": null, "transition_levels": null}, "ground_state": {"method": "r²SCAN", "program": "our DFT code", "energy_above_hull_meV_per_atom": 61, "magnetic_order": "none"}, "notes_on_the_results": {"notes": ["VASP then ran HSE06 on five of the defect's structures and on the perfect cell, with the atoms held. Those are the states that were stable in r²SCAN or might become so, and the hybrid hasn't tested any other charge. The valence-band top is the perfect cell's highest level, moved by r²SCAN's step from its k-point to the true top, and the gap of 5.8 eV is HSE06's by our DFT code.", "The study in r²SCAN has these doubts. At a charge of 0 the electron is loosely trapped. In our tests such ones came out up to 1.1 eV deeper than in HSE06, so that charge's energy and levels aren't settled. A charge more negative than 0 would be unusual for this defect, and isn't counted. That charge may be the lowest in mid-gap, so the energy there isn't settled. Whether a charge more negative than 0 is stable isn't known, since that turns on an energy that this method can't give. The hybrid ran only on its structures, so a level beside a charge of −1 isn't settled here either.", "As the Fermi level rises through the gap, the defect's charge seems to go from +1 to −1, then −3. (+1/−1) isn't settled, and came out 3.74 eV above the valence-band top and 2.06 eV below the conduction-band bottom. It takes more than one electron at once (negative U), and there the charge 0 lies 0.45 eV higher. (−1/−3) isn't settled, and came out 4.64 eV above the valence-band top and 1.16 eV below the conduction-band bottom. It takes more than one electron at once (negative U), and there the charge −2 lies 0.79 eV higher.", "Counting from the valence-band top, the study from r²SCAN's energies, in the same gap, has (+1/0) at 3.46 eV; (0/−1) unsettled at 4.00 eV; (−1/−3) at 4.67 eV. That study's energy at a charge of 0 isn't plain r²SCAN's, whose self-interaction tends to spread a carrier. The trapped electron's energy is taken from its orbital, as calculated in the same structure without that carrier. Not all of that study's levels are settled.", "At a charge of +1, it has 4 N at 1.87 to 2.09 Å, and one Be atom has moved 1.1 Å away from it. At a charge of −1, it has 2 N at 1.91 to 2.12 Å and 2 C at 2.19 to 2.26 Å, and 2 C atoms have moved 0.7 to 0.8 Å off their sites. At a charge of −3, it has 4 N at 2.01 to 2.17 Å, 1 Be at 2.31 Å and 2 C at 2.34 Å, and 4 C atoms have moved 0.7 Å off their sites.", "With self-interaction taken out, the study in r²SCAN traps an electron 2.34 eV from the conduction-band bottom, at a charge of 0. Methods can differ by half an eV or more on such a carrier, even on one structure.", "At a charge of −1 or −3 the defect has more electrons than its kind usually holds. The extra electrons may be trapped on the host's atoms beside it, and no run shows whether they would be lower if trapped far away.", "HSE06 often makes so wide a gap too narrow, by a few tenths of an eV or, in the widest, by over 2 eV, so levels may lie further from one edge or both than is given, and one just inside the true gap may be missed.", "The remaining notes are on the crystal's structure and ground state.", "The crystal lies 61 meV per atom above another structure of this formula, one from our own calculations in space group Cmc2_1."]}, "run_times": {"this_property": ["Our DFT code, r²SCAN single point (16 atoms, 81 k-points): 6 s on 4 vCPUs (AMD EPYC).", "Our DFT code, HSE06 single point with band energies (16 atoms, 45 k-points, bands at 3 k-points): 34 s on 16 vCPUs (AMD EPYC).", "Our DFT code, r²SCAN single point with band energies (16 atoms, 6×6×6 k-mesh, bands at 4 k-points): 9 s on 4 vCPUs (AMD EPYC).", "Our DFT code, r²SCAN DFPT Γ-point phonons, permittivity and Born charges with their ground state (16 atoms, 81 k-points, further k-points of its own for the field's response): 21 s on 16 vCPUs (AMD EPYC).", "pydefect, finite-size charge corrections, 25 runs: 2 to 4 s each on 4 vCPUs (AMD EPYC), summing to 67 s.", "Its runs, timed or not, include those on the perfect crystal, and the semilocal search for the defect's structures."]}}